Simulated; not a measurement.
{"material": "anatase TiO₂ with 1 Gd for Ti and 1 Ta for Ti in 16 formula units, in the lowest arrangement found, stress-free", "wanted": "its permittivity, soft modes and gap, as a capacitor's dielectric", "series": ["anatase TiO₂ with 1 M for Ti and 1 Ta for Ti in 16 formula units, in the lowest arrangement found, stress-free: M changes", "anatase TiO₂ with n times 1 Gd for Ti and 1 Ta for Ti, in the lowest arrangement found, stress-free: the share changes", "anatase TiO₂ with 1 Gd for Ti in 16 formula units, made neutral, in the lowest arrangement found, stress-free: what makes it neutral changes", "anatase TiO₂ with 1 Gd for Ti and 1 M for Ti in 16 formula units, in the lowest arrangement found, stress-free: M changes"], "method": "Plane-wave PAW DFT in VASP 6.6.1 (a patched build, r10), at 0 K and without spin, in a neutral periodic cell, Ti₁₄GdTaO₃₂. It has a cutoff of 600 eV, mostly the GW potentials, a correction for Pulay stress, and 4 k-points, moved a quarter of a step off Γ. The 4f shell of Gd is held in the core. The learned potential PET-MAD relaxed all 5 distinct arrangements of the added and missing atoms. It then searched for distortions from 184 shaken starts, and PBEsol relaxed its lowest 6 minima and went on from the lowest. The arrangements had two searches, of which the second and longer favoured symmetric ones, and replaced the first only if PBEsol put it 3 meV per formula unit lower. Each functional relaxed the atoms and the lattice itself, and went on downhill wherever a vibration at Γ was unstable, alone or with a strain, whose stiffness was taken from the learned potential. So only distortions with this cell's period were tried. Force constants are by central differences: along all 141 directions in PBEsol, and along the soft and polar ones (23 in r²SCAN+rVV10 and 30 in the LDA) in the others, with PBEsol's between the rest. Optical permittivities and Born charges are by perturbation theory, which VASP doesn't have for meta-GGAs. So each permittivity that is labelled r²SCAN+rVV10 has that functional's structure and forces, but PBEsol's optical part and Born charges on that structure. For fields of 1 MV/cm, the atoms are relaxed at fixed strain under the field's forces on their zero-field Born charges, with the symmetry that the field leaves. Gaps are on a finer mesh through Γ. A hybrid's is for the r²SCAN+rVV10 structure, as PBEsol's gap there plus the hybrid's change from it on a coarse mesh. The dielectric-dependent hybrid is PBE0 with its share of exact exchange set to 1 over PBEsol's mean optical permittivity there.", "definitions": "Permittivities are relative and at fixed strain, for one domain with classical ions at 0 K, and have no part from moving walls, hopping defects or carriers. a, b and c are the conventional axes of the ideal anatase structure, as this cell deforms them. Where it shears them, values along a, b and c are along the three perpendicular directions that lie nearest to them. A mean is a third of the trace. A numerical range is for every force constant being 0.1 eV/Å² stiffer or softer, and a permittivity is given as over a value where a direction that carries a dipole is too flat to resolve. The permittivity between two fields is the change in electric displacement over the change in field, each applied to the relaxed cell. An axis's soft mode is the lowest transverse vibration that gives at least a tenth of the ions' permittivity along it, or else the one that gives most. Where several give about a tenth, a slight change in the forces can change which that is. A negative frequency is an imaginary one. A polar distortion is one that allows a polarisation which the ions on their ideal sites wouldn't, and may be only a dopant's off-centring. Shifts are from the nearest ideal sites, less the anions' mean shift. Their polarisation has no part from the electrons, and includes that of the atoms that move around a dopant or vacancy, which isn't ferroelectricity. Space groups hold within 0.012 Å, and coordinations are Hoppe's effective ones. A cell's framework is the bonds of the cations on Ti's sites, up to 1.3 times each one's mean length. The cell counts as its phase while it keeps most of the ideal framework's bonds, gains few others, and keeps roughly its shape, so it may be tilted, distorted, or rebuilt around a dopant.", "known_errors": ["Against measurements, where the first method is judged by marks that were set beforehand. In these checks alone, a cell with any polar distortion counts as having a 1/ε of 0, since none of the measured crystals is ferroelectric.", "1/ε of rutile, anatase, SnO₂ and GeO₂ at room temperature, in r²SCAN+rVV10, PBEsol and the LDA: 7 values are off by a mean 27%, 31% and 21%, or with signs −23%, −31% and −19% (mark 20%). That misses.", "1/ε of rutile, titanates and BaZrO₃ under 50 K, in r²SCAN+rVV10, PBEsol and the LDA: 6 values are off by a mean 32%, 49% and 31%, or with signs −27%, −49% and −2.7% (mark 20%). That misses.", "1/ε between undoped oxides or their axes, in r²SCAN+rVV10, PBEsol and the LDA: 20 changes are off by 23%, 24% and 26% of their mean size (mark 50%); the sign is right in 20, 20 and 20 of 20 (mark 80%). That passes. Scored again afterwards, with each polar cell's own permittivity: 20 changes are off by 24%, 26% and 26% of their mean size; the sign is right in 20, 19 and 20 of 20.", "1/ε with doping or alloying, in rutile, perovskites and MgO, where Al in rutile has only a sign, in r²SCAN+rVV10, PBEsol and the LDA: 7 changes are off by 132%, 122% and 136% of their mean size (mark 50%); the sign is right in 8, 5 and 7 of 10 (mark 80%). That misses. Scored again afterwards, with each polar cell's own permittivity: 7 changes are off by 62%, 72% and 63% of their mean size; the sign is right in 8, 6 and 7 of 10.", "SrTiO₃'s permittivity between ±1 MV/cm at room temperature, from a fit that is probably extrapolated, and which of two directions in rutile a field lowers more, in r²SCAN+rVV10, PBEsol and the LDA: 1 value is off by 39%, 54% and 17%, or with signs 39%, 54% and 17% (mark 30%); the sign is right in 1, 1 and 1 of 1 (mark 100%). That misses.", "Undoped oxides' soft modes at room temperature, in r²SCAN+rVV10, PBEsol and the LDA: 11 values are off by a mean 17%, 27% and 15%, or with signs −14%, −27% and −9% (mark 15%). That misses.", "Undoped oxides' lattice constants at room temperature, in r²SCAN+rVV10, PBEsol and the LDA: 12 values are off by a mean 0.2%, 0.3% and 1.2%, or with signs −0.2%, −0.3% and −1.2% (mark 0.5%). That passes.", "Undoped oxides' optical permittivity, which for the first method is PBEsol's on its structure, in r²SCAN+rVV10, PBEsol and the LDA: 7 values are off by a mean 15%, 16% and 15%, or with signs 15%, 16% and 15% (mark 10%). That misses.", "Undoped oxides' gaps, mostly optical ones, in HSE06, the dielectric-dependent hybrid, r²SCAN+rVV10, PBEsol and the LDA: 18 values are off by a mean 8%, 6%, 29%, 42% and 40%, or with signs −2.6%, 3.0%, −29%, −42% and −40% (mark 10%); 11 changes are off by 38%, 20%, 38%, 48% and 43% of their mean size (mark 50%); the sign is right in 10, 11, 10, 9 and 10 of 11 (mark 80%). That passes.", "A ferroelectric cell's permittivity is that of one frozen domain. So a dopant or strain that makes it more polar can lower it here, and yet raise it at room temperature, by bringing the Curie point nearer. No such permittivity has a check against measurements.", "A finer k-mesh moved a soft mode's force constant by up to 0.1 eV/Å² in rutile, anatase and SrTiO₃, which is about 3% of a permittivity of 100, and 30% of one of 1,000. Equivalent axes can differ by as much. Four cases were repeated whole on finer meshes, which moved their gaps by under 1%.", "In the first 63 repeats in Quantum ESPRESSO, with other potentials, PBEsol's 1/ε differed by a median 3%. Soft crystals differed more: KTaO₃'s permittivity was about 330 here and 2,500 there, and BaO's 109 and 75.", "A doped cell is one arrangement, and not an average over them. So the arrangement, and the cell's shape, can decide the sign of a change, and of a trend with the share.", "The learned potential slightly favours polar forms. Of the first 135 cells that were searched again from another seed, two ended lower, by 1 and 4 meV per formula unit. "], "doubts": ["Some of these results are doubtful; see the notes after them."], "static_permittivity_along_a_b_c": {"r²SCAN+rVV10": [51.5, 56.1, 29.5], "PBEsol": [55.6, 60.6, 32.3], "LDA": [47.4, 92.9, 27.5]}, "mean_static_permittivity": {"r²SCAN+rVV10": 45.7, "PBEsol": 49.5, "LDA": 55.9}, "principal_static_permittivities": {"r²SCAN+rVV10": [27.3, 51.2, 58.5], "PBEsol": [29.8, 55.2, 63.6], "LDA": [25.9, 47.8, 94.1]}, "optical_permittivity_along_a_b_c": {"PBEsol on the r²SCAN+rVV10 structure": [6.37, 6.4, 5.85], "PBEsol": [6.36, 6.39, 5.85], "LDA": [6.44, 6.51, 5.89]}, "along b (the most polarisable axis in PBEsol)": {"static_permittivity's_numerical_range": {"r²SCAN+rVV10": [54.8, 57.8], "PBEsol": [59.0, 62.9], "LDA": [79.9, "no upper bound"]}, "permittivity_between_fields_of_±1_MV_per_cm": {"r²SCAN+rVV10": 81.2, "PBEsol": 86.1, "LDA": 72.1}, "polarisation_gained_in_each_field_uC_per_cm2": {"r²SCAN+rVV10": [9.49, 4.71], "PBEsol": [9.99, 5.08], "LDA": [7.36, 5.23]}, "energy_stored_in_each_field_J_per_cm3": {"r²SCAN+rVV10": [2.82, 2.33], "PBEsol": [2.98, 2.51], "LDA": [2.87, 2.4]}}, "soft_mode_along_a_b_c_per_cm": {"r²SCAN+rVV10": [250, 236, 311], "PBEsol": [239, 228, 367], "LDA": [249, 39, 317]}, "its_share_of_the_ions'_permittivity": {"r²SCAN+rVV10": [0.44, 0.2, 0.2], "PBEsol": [0.12, 0.28, 0.1], "LDA": [0.34, 0.37, 0.26]}, "the_cell's_lowest_and_highest_optical_vibration_per_cm": {"PBEsol": [53, 864]}, "gap_eV": {"r²SCAN+rVV10": 2.54, "PBEsol": 2.16, "LDA": 2.13, "HSE06": 3.69, "dielectric-dependent hybrid": 3.6}, "dielectric-dependent_hybrid's_share_of_exact_exchange": 0.161, "space_group": {"r²SCAN+rVV10": "P1, with a polar distortion", "PBEsol": "P1, with a polar distortion", "LDA": "P1, with a polar distortion"}, "a_b_c_A": {"r²SCAN+rVV10": [3.806, 3.81, 9.748], "PBEsol": [3.802, 3.804, 9.769], "LDA": [3.775, 3.768, 9.686]}, "angles_deg": {"r²SCAN+rVV10": [90.1, 90.5, 90.0], "PBEsol": [90.1, 90.5, 90.0], "LDA": [90.1, 90.5, 90.0]}, "volume_per_formula_unit_A3": {"r²SCAN+rVV10": 35.33, "PBEsol": 35.32, "LDA": 34.44}, "mean_polar_shift_of_Ti_along_a_b_c_A": {"r²SCAN+rVV10": [0.013, -0.008, -0.006], "PBEsol": [0.016, -0.009, -0.007], "LDA": [0.017, -0.004, -0.003]}, "polarisation_of_the_ions'_shifts_by_formal_charges_uC_per_cm2": {"r²SCAN+rVV10": 3.0, "PBEsol": 3.2, "LDA": 3.2}, "what_explains_them_in_r²SCAN+rVV10": {"by_element": {"Ti": {"mean_bond_A": 1.945, "shortest_bond_A": 1.78, "coordination": 5.8, "largest_shift_A": 0.2, "mean_PBEsol_born_charge_along_a_b_c_e": [6.26, 6.32, 5.47]}, "Gd": {"mean_bond_A": 2.189, "shortest_bond_A": 2.143, "coordination": 5.8, "largest_shift_A": 0.02, "mean_PBEsol_born_charge_along_a_b_c_e": [4.4, 4.39, 4.27]}, "Ta": {"mean_bond_A": 1.976, "shortest_bond_A": 1.946, "coordination": 5.9, "largest_shift_A": 0.02, "mean_PBEsol_born_charge_along_a_b_c_e": [7.3, 6.95, 6.95]}, "O": {"largest_shift_A": 0.29, "mean_PBEsol_born_charge_along_a_b_c_e": [-3.11, -3.12, -2.75]}}, "framework's_bonds": {"ideal": 96, "lost": 0, "new": 0}, "valence_edge": {"over_the_mean_potential_at_the_oxygen_cores_eV": 122.36, "elements'_shares": {"O": 0.96}}, "conduction_edge": {"over_the_mean_potential_at_the_oxygen_cores_eV": 124.9, "elements'_shares": {"Ti": 0.95}}}, "changes": {"from": "anatase TiO₂, stress-free", "1000 over the mean static permittivity": {"r²SCAN+rVV10": 0.9, "PBEsol": 0.9, "LDA": -4.5, "methods_agree_on_the_sign": "no"}, "the permittivity between fields of ±1 MV/cm along the most polarisable axis": {"r²SCAN+rVV10": 23.9, "PBEsol": 23.5, "LDA": 19.0, "methods_agree_on_the_sign": "yes"}, "the gap, in eV": {"r²SCAN+rVV10": -0.01, "PBEsol": 0.02, "LDA": 0.02, "HSE06": 0.0, "dielectric-dependent hybrid": 0.1, "methods_agree_on_the_sign": "too close to tell"}}, "a_further_search": "A search three times as long as the first, from another seed, ended no more than 0.5 meV per formula unit lower in PBEsol.", "r²SCAN+rVV10_structure": {"cell_A": [[7.612, 0.001, -0.032], [0.001, 7.619, -0.01], [-0.039, -0.013, 9.748]], "fractional_positions": {"Ti": "0.0027 0.9881 0.9882; 0.2717 0.2509 0.5121; 0.2468 0.0024 0.7487; 0.0026 0.4886 0.9877; 0.2500 0.7508 0.5019; 0.0042 0.7489 0.2351; 0.2466 0.5038 0.7486; 0.4977 0.0014 0.9994; 0.7647 0.2509 0.5138; 0.5014 0.2503 0.2525; 0.7432 0.0040 0.7571; 0.4976 0.4978 0.9993; 0.4946 0.7501 0.2422; 0.7429 0.5014 0.7571", "Gd": "0.0007 0.2490 0.2514", "Ta": "0.7510 0.7506 0.4990", "O": "0.9851 0.9806 0.1860; 0.2514 0.2511 0.7145; 0.9994 0.2507 0.4851; 0.2536 0.0023 0.9538; 0.2502 0.9971 0.5463; 0.0034 0.2495 0.0150; 0.2736 0.2514 0.3126; 0.9991 0.9932 0.7867; 0.9864 0.5173 0.1844; 0.2520 0.7513 0.7052; 0.0012 0.7495 0.4510; 0.2540 0.4975 0.9533; 0.2513 0.5045 0.5463; 0.0139 0.7490 0.0235; 0.2485 0.7503 0.2910; 0.9991 0.5069 0.7863; 0.4987 0.9997 0.2040; 0.7481 0.2511 0.7177; 0.5031 0.2494 0.4875; 0.7475 0.9961 0.9538; 0.7513 0.9982 0.5485; 0.5050 0.2499 0.0471; 0.7288 0.2518 0.3170; 0.4979 0.9999 0.7935; 0.4982 0.5011 0.2037; 0.7431 0.7513 0.7080; 0.4979 0.7510 0.4537; 0.7472 0.5032 0.9535; 0.7502 0.5033 0.5485; 0.4979 0.7501 0.0428; 0.7466 0.7495 0.2927; 0.4979 0.5030 0.7931"}}, "notes_on_the_results": {"doubts": ["In the LDA a vibration that carries a dipole is so soft that the static permittivity along b (the most polarisable axis in PBEsol) is uncertain by more than 20%.", "In r²SCAN+rVV10 and PBEsol a field of 1 MV/cm seems to switch the cell to another polarisation or form, which may even lie slightly lower, so the permittivity between the fields includes that jump, and may not be reversible.", "In r²SCAN+rVV10, PBEsol and the LDA the cell is polar, so its permittivity may be a frozen ferroelectric's, and far from that at room temperature."]}, "run_times": ["a search with the learned potential PET-MAD, 2 runs (48 atoms): 189 to 387 s each on 16 vCPUs (AMD EPYC, Intel Xeon).", "a search with the learned potential PET-MAD (48 atoms): 285 s on 32 vCPUs (Intel Xeon).", "PBEsol relaxation in VASP, 13 runs (48 atoms): 424 to 939 s each on 32 vCPUs (AMD EPYC, Intel Xeon).", "PBEsol forces on displaced atoms in VASP, 11 runs (48 atoms): 1,807 to 3,159 s each on 32 vCPUs (AMD EPYC, Intel Xeon).", "r²SCAN+rVV10 relaxation in VASP (48 atoms): 1,285 s on 32 vCPUs (Intel Xeon).", "PBEsol permittivity and Born charges by perturbation theory in VASP, 2 runs (48 atoms): 1,733 to 2,624 s each on 32 vCPUs (AMD EPYC).", "r²SCAN+rVV10 forces on displaced atoms in VASP, 6 runs (48 atoms): 1,280 to 2,381 s each on 32 vCPUs (AMD EPYC, Intel Xeon).", "r²SCAN+rVV10 relaxation under constant forces in VASP, 6 runs (48 atoms): 923 to 1,420 s each on 32 vCPUs (AMD EPYC, Intel Xeon).", "r²SCAN+rVV10 levels on a fine mesh in VASP (48 atoms): 1,702 s on 32 vCPUs (AMD EPYC).", "PBEsol relaxation under constant forces in VASP, 2 runs (48 atoms): 838 to 954 s each on 32 vCPUs (AMD EPYC).", "PBEsol levels on a fine mesh in VASP, 2 runs (48 atoms): 1,094 to 1,112 s each on 32 vCPUs (AMD EPYC).", "LDA relaxation in VASP, 2 runs (48 atoms): 178 to 1,278 s each on 32 vCPUs (AMD EPYC).", "LDA forces on displaced atoms in VASP, 6 runs (48 atoms): 201 to 1,689 s each on 32 vCPUs (AMD EPYC, Intel Xeon).", "LDA permittivity and Born charges by perturbation theory in VASP (48 atoms): 1,798 s on 32 vCPUs (Intel Xeon).", "LDA relaxation under constant forces in VASP, 2 runs (48 atoms): 459 to 796 s each on 32 vCPUs (AMD EPYC).", "LDA levels on a fine mesh in VASP (48 atoms): 899 s on 32 vCPUs (AMD EPYC).", "HSE06 single point in VASP (48 atoms): 4,781 s on 32 vCPUs (AMD EPYC).", "dielectric-dependent hybrid single point in VASP (48 atoms): 1,889 s on 32 vCPUs (Intel Xeon)."]}